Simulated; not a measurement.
{"formula": "WMoO6", "space_group": "Amm2", "property": "point defect", "of": {"defect": "W on Mo's site"}, "method": {"name": "HSE06 supercell at one k-point, with the atoms held where r²SCAN left them after a search in PBEsol, and corrected for its size", "program": "VASP 6.6.1, with our DFT code for the band gap and the permittivities, and pydefect 0.10.1 for the correction", "known_error": "This sort of defect wasn't checked systematically, but donors' levels deeper than 0.1 eV were 0.3 eV from measured ones on average, and anion vacancies' 0.5 eV."}, "notes": ["Charges from +4 to −2 were calculated, in a supercell of 64 atoms whose images lie 10.7 Å apart. There, at one mean-value k-point, away from Γ, VASP relaxed 21 defect structures with PBEsol, and then, with r²SCAN, the best at each charge that the defect held. A relaxation stops, often at its first step in the second functional, once it is predicted to gain under 4 meV more in the first or 8 meV in the second, and that gain is counted. One that runs out of steps may have up to 50 meV left. The size correction (after Kumagai and Oba) uses a static permittivity of 9 to 176 by axis.", "Where W has a partly filled d or f shell, its levels are less sure, since its structures and spins are r²SCAN's, and a hybrid too can misplace such a shell.", "An electron that might trap itself beside it wasn't sought. Only the nearest neighbours are listed, so longer bonds may be left out.", "In such a compound of Mo and W, HSE06's gap may be too wide as well as too narrow, and the levels' depths err with it.", "The remaining notes are on the crystal's structure and ground state.", "The gap in r²SCAN is typically 20 to 30% too narrow, by our tests."], "caution": "Some of these results are doubtful; see the notes after them.", "structure": {"cell": {"a": 7.364, "b": 5.512, "c": 5.559}, "sites": [["W", "2a", 0, 0, 0], ["Mo", "2b", 0.5, 0, 0.1482], ["O", "4c", 0.2509, 0, 0.0693], ["O", "4d", 0, 0.2455, 0.7965], ["O", "4e", 0.5, 0.2443, 0.3425]], "relaxed_in": "r²SCAN", "starting_structure": "a calculated one from the Materials Project"}, "values": {"host_band_gap_eV": 2.73, "stable_charges": null, "transition_levels": [{"charges": "+3/0", "above_valence_band_eV": null, "below_conduction_band_eV": null}]}, "ground_state": {"method": "r²SCAN", "program": "our DFT code", "energy_above_hull_meV_per_atom": 7, "magnetic_order": "none"}, "notes_on_the_results": {"notes": ["VASP then ran HSE06 on five of the defect's structures and on the perfect cell, with the atoms held. Those are the states that were stable in r²SCAN or might become so, and the hybrid hasn't tested any other charge. The valence-band top is the perfect cell's highest level, moved by r²SCAN's step from its k-point to the true top, and the gap of 2.7 eV is HSE06's by our DFT code. These values leave out spin–orbit coupling, which narrows the ground state's gap by 0.07 eV.", "The study in r²SCAN has these doubts. The closed shell at a charge of +2 came out unstable beside a stable open one, from whose structure it wasn't started. So a lower form or spin of it may have been missed, and its energy and levels aren't settled. The hybrid ran only on its structures, so a level beside a charge of +2 isn't settled here either.", "As the Fermi level rises through the gap, the defect's charge seems to go from +3 to 0. (+3/0) isn't settled, and came out 0.77 eV above the valence-band top and 1.96 eV below the conduction-band bottom. It takes more than one electron at once (negative U), and there the charge +2 lies 0.61 eV higher and +1 lies 0.68 eV higher. No negative state was found to be stable in the gap.", "Counting from the valence-band top, the study from r²SCAN's energies, in the same gap, has (+3/0) at 0.72 eV. Not all of that study's levels are settled.", "At a charge of 0, it has 4 O at 1.76 to 1.90 Å, where Mo had 4 O at 1.73 to 1.89 Å. At a charge of +3, with one unpaired electron and 90% of the atoms' spin on two O, it has 5 O at 1.76 to 2.10 Å, where Mo had 4 O at 1.73 to 1.89 Å (of which 1 O is now 2.17 Å away), and lies 0.7 Å off the site, and one O atom has moved 1.2 Å off its site.", "At a charge of +3, HSE06 leaves a force of 1.1 eV/Å, net of any in the perfect cell, on an atom, so that state might gain up to some tenths of an eV by relaxing.", "Another form of this crystal is 4 meV per atom lower, so this one may be unstable to a distortion that this supercell can't hold."]}, "run_times": {"this_property": ["Our DFT code, r²SCAN single point (8 atoms, 72 k-points): 5 s on 4 vCPUs (AMD EPYC).", "Our DFT code, HSE06 single point with band energies (8 atoms, 72 k-points, bands at 2 k-points): 24 s on 16 vCPUs (AMD EPYC).", "Our DFT code, r²SCAN single point with band energies (8 atoms, 200 k-points, bands at 4 k-points): 11 s on 4 vCPUs (AMD EPYC).", "Our DFT code, r²SCAN DFPT Γ-point phonons, permittivity and Born charges with their ground state (8 atoms, 128 k-points, further k-points of its own for the field's response): 18 s on 16 vCPUs (AMD EPYC).", "Our DFT code, r²SCAN DFPT Γ-point phonons with their ground state (8 atoms, 512 k-points): 22 s on 16 vCPUs (AMD EPYC).", "pydefect, finite-size charge corrections, 33 runs: 2 to 9 s each on 4 vCPUs (AMD EPYC), summing to 2.2 min.", "Its runs, timed or not, include those on the perfect crystal, and the semilocal search for the defect's structures."]}}